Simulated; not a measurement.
{"formula": "RbCaAs", "space_group": "P4/nmm", "property": "electronic permittivity and Born charges", "method": {"name": "HSE06 perturbation theory, with the ions held, on the structure from r²SCAN+rVV10", "program": "dft", "known_error": "In our tests of HSE06 on 19 crystals without moments, the electronic permittivity was typically 2% from the measured one, and at worst 35% too low."}, "notes": ["The indices and the reflectance, at normal incidence, hold well below the gap and above the vibrations, and the polarisability is by Clausius and Mossotti's relation. A single permittivity is a mean over directions, and the single index and the reflectance follow from the mean electronic permittivity. The principal indices are listed lowest first, and the birefringence is their spread.", "Tensors have x along a and y in the plane of a and b, and a Born tensor is that of the atom at its site's listed position, with a row for each direction of the field.", "The structure's stability wasn't tested in HSE06.", "The remaining notes are on the crystal's structure and ground state.", "The gap in r²SCAN+rVV10 is typically 20 to 30% too narrow, by our tests."], "structure": {"origin_choice": 2, "cell": {"a": 5.114, "c": 7.887}, "sites": [["Rb", "2c", 0.25, 0.25, 0.3733], ["Ca", "2a", 0.75, 0.25, 0], ["As", "2c", 0.25, 0.25, 0.8135]], "relaxed_in": "r²SCAN+rVV10", "starting_structure": "a calculated one from the Materials Project"}, "values": {"electronic_permittivity": 5.17, "refractive_index": 2.27, "principal_refractive_indices": [2.191, 2.313, 2.313], "birefringence": 0.122, "reflectance_below_the_gap": 0.151, "electronic_polarisability_Å3_per_formula_unit": 14.3, "electronic_permittivity_tensor": [[5.35, 0, 0], [0, 5.35, 0], [0, 0, 4.8]], "born_charges_e": [{"site": "Rb", "mean": 1.16, "tensor": [[1.04, 0, 0], [0, 1.04, 0], [0, 0, 1.39]]}, {"site": "Ca", "mean": 1.49, "tensor": [[1.84, 0, 0], [0, 1.84, 0], [0, 0, 0.79]]}, {"site": "As", "mean": -2.65, "tensor": [[-2.88, 0, 0], [0, -2.88, 0], [0, 0, -2.18]]}]}, "ground_state": {"method": "r²SCAN+rVV10", "program": "dft", "energy_above_hull_meV_per_atom": 0, "magnetic_order": "none"}, "run_times": {"this_property": ["HSE06 single point (6 atoms, 36 k-points): 9 s on 16 vCPUs (AMD EPYC).", "HSE06 DFPT permittivity and Born charges with their ground state (6 atoms, 36 k-points, further k-points of its own for the field's response): 34 s on 16 vCPUs (AMD EPYC).", "Together these used 11 vCPU-minutes."]}}